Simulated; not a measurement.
{"title": "Diffusion of Ga through MoSi₂, by Si vacancies", "series": ["Ga in silicides, on a non-metal's site", "Guests in MoSi₂, on the Si site"], "method": "Plane-wave PAW DFT in our DFT code, in a neutral periodic cell of the ideal crystal, of fixed size, at 0 K, with no zero-point energy or spin–orbit coupling. The learned potential PET-OMat-S 1.0 proposed starting structures, and gives none of the values. r²SCAN relaxed them with quicker settings: a 2×2×2 k-mesh, a smearing of 0.2 eV, coarser grids, larger cores for a host's late metals, and plane waves that fade out around 390 eV. r²SCAN's energies are single points at those structures, on a 5×5×5 mesh (interpolated from a coarser one) with that cutoff at 450 eV and a search for lower electronic and magnetic states, and are extrapolated from a smearing of 0.1 eV to none. PBEsol, RPBE and optB86b-vdW gave single points on the coarse mesh, with spin only where r²SCAN has moments and with those structures stretched to each one's own lattice, and take r²SCAN's correction for the mesh.", "search": "The potential found 15 forms and tried 43 paths between them. r²SCAN then made 10 relaxations, screened the saddles that could matter by single points, and made 4 climbing-image elastic bands, from bent starts. No saddle's vibrations were calculated. The search allows one vacancy, within 4.7 Å of the guest, and at most one host atom on a wrong site, so it leaves out clusters of vacancies. This is diffusion through the perfect lattice, while in a real film grain boundaries are often much faster.", "definitions": "The migration barrier is the highest saddle of the lowest path found on which the guest can travel without end, over the defect's lowest form. The pair has to travel as a whole, so the vacancy must also get round the guest, or leave it and come back. A binding energy is positive where the two attract. The activation energies are the highest saddle over the lone guest on its site, with and without the cost of making the vacancy, and hold at low temperature while few guests are paired. But where a vacancy costs less than the binding energy, most guests on these sites are paired in equilibrium, so the one with equilibrium vacancies counts from the pair, and equals the migration barrier. Clusters aren't allowed for. A guest that prefers another sort of site has to pay that difference too. A removed host atom goes to a reservoir at either of two limits. Each is where the host meets that pure element (body-centred cubic Mo; diamond-cubic Si) or, if that comes first, where the other element's vacancies cost nothing. Each method has its own limits, which are named as in r²SCAN. These are outer bounds, which ignore antisites, the host's other compounds and any that the guest would form. A relaxation volume is by how much the defect would swell the crystal at a fixed shape (which the bulk modulus also assumes), and directions are on the conventional cell's three axes.", "known_errors": "Against measurements, the main method's activation energies with equilibrium vacancies, taken at a pure element's chemical potential or midway between the two and not at these records' narrower limits, were 51% off on average (2.25 eV, and at worst 101% too high, for Mo in MoSi₂) for 10 cases in TiC, ZrC, NbC, NiAl, MoSi₂, TiSi₂, CoSi₂ and TiN, and 9 were too high. That misses our mark for the values. The other functionals erred alike. The cell's size and the search's limits explain a part. The rest, which wasn't tested, is probably that real samples are off stoichiometry, and diffuse by clusters of defects or along boundaries. So diffusion in a real film may be many decades faster. The barrier wasn't checked apart from the other terms. In tests, a final mesh 1.6 times as dense moved 9 barriers by 0.01 eV on average (0.4% of their size, and 0.03 eV at most), and 21 vacancies' formation energies by 0.03 eV on average (1.4% of their size, and 0.13 eV at most). Cells of twice the size moved 14 barriers by 0.09 eV on average (3.0% of their size, and 0.39 eV at most), and 12 vacancies' formation energies by 0.07 eV on average (2.3% of their size, and 0.29 eV at most). VASP in our DFT code's place moved 7 barriers by 0.01 eV on average (0.3% of their size, and 0.02 eV at most), and 4 vacancies' formation energies by 0.01 eV on average (0.3% of their size, and 0.02 eV at most). The search can miss a lower path or form. Of 53 routes that a test searched again, twice as hard and with other potentials, 4 ended with a saddle or a resting form over 0.1 eV lower, and 2 with one that much higher, by up to 23% of the barrier. Binding energies are less sure in proportion. The denser mesh moved 7 of them by 0.03 eV on average (9% of their size, and 0.06 eV at most), and the larger cells moved 10 by 0.04 eV (10%, and 0.14 eV at most).", "doubts": ["Some of these results are doubtful; see the notes after them."], "host": {"name": "MoSi₂", "structure": "tetragonal MoSi₂ type", "space_group": "I4/mmm (139)", "r²SCAN lattice constants, Å": [3.202, 3.202, 7.819], "r²SCAN bulk modulus, GPa": 219, "supercell": "192 sites, at least 15.01 Å from their images", "formation energy, eV per atom": {"r²SCAN": -0.47, "PBEsol": -0.6, "RPBE": -0.46, "optB86b-vdW": -0.46}, "r²SCAN mean Bader charges, e": {"Mo": 0.15, "Si": -0.08}, "r²SCAN chemical potentials, in eV from the pure elements'": {"Mo-rich": {"Si": -0.71}, "Si-rich": {"Mo": -1.41}}}, "values": {"migration barrier, eV": {"r²SCAN": 0.61, "PBEsol": 0.62, "RPBE": 0.58, "optB86b-vdW": 0.56}, "binding energy of the lowest pair, eV": {"PBEsol": -0.12, "RPBE": -0.09, "optB86b-vdW": -0.12}, "activation energy at a fixed concentration of vacancies, eV": {"r²SCAN": 0.79, "PBEsol": 0.74, "RPBE": 0.68, "optB86b-vdW": 0.68}, "r²SCAN binding energy of a pair 4.53 Å apart, eV": -0.27, "the path's highest hop that moves the guest": {"in which": "the guest moves 2.18 Å", "its top over the lowest pair, eV": {"r²SCAN": 0.35, "PBEsol": 0.36, "RPBE": 0.31, "optB86b-vdW": 0.31}}, "directions": "That barrier is for travel within the (0 0 1) plane or any equivalent. A vacancy that goes further than 4.7 Å from the guest wasn't tried, and might open more directions at that barrier.", "migration barrier in all three dimensions (an upper bound), eV": {"r²SCAN": 1.47, "PBEsol": 1.35, "RPBE": 1.3, "optB86b-vdW": 1.19}}, "rates": {"about": "Each is log₁₀ of a rate in s⁻¹, as ν exp(−E/kT) with that functional's energy. ν is 4.5 THz, the frequency in a sine-shaped well of the limiting hop's r²SCAN height, length and mass. That leaves out the entropy and the number of equivalent hops, which can add two or more decades, and an error of 0.1 eV is 0.75 decades at 400 °C.", "one pair's passages over the highest saddle": {"100 °C": {"r²SCAN": 4.4, "PBEsol": 4.3, "RPBE": 4.8, "optB86b-vdW": 5.1}, "400 °C": {"r²SCAN": 8.1, "PBEsol": 8.0, "RPBE": 8.3, "optB86b-vdW": 8.5}, "800 °C": {"r²SCAN": 9.8, "PBEsol": 9.7, "RPBE": 9.9, "optB86b-vdW": 10.0}}}, "the lowest form, in r²SCAN": {"form": "The guest is on a site of Si, 0.22 Å from its centre. Empty site: Si (2.4 Å from the guest).", "guest's nearest atoms' distances, Å": {"Si": [2.56, 2.56, 2.67, 2.74, 2.94, 2.94, 3.31, 3.31], "Mo": [2.6, 2.62, 2.71, 2.71, 2.86]}, "guest's Bader volume, Å³": 13.1, "guest's moment, μB": 0.0, "relaxation volume, Å³": 0.2, "atoms around the guest (x y z from it, Å)": "Si 1.69 1.46 1.25; Si -1.46 -1.69 1.25; Mo -1.49 1.49 -1.51; Mo 0.19 -0.19 2.61; Si 0.14 -0.14 -2.66; Mo 1.77 1.48 -1.42; Mo -1.48 -1.77 -1.42; Si 1.73 -1.73 1.23; Mo 1.76 -1.76 -1.41; Si 0.03 2.94 -0.06; Si -2.94 -0.03 -0.06; Si 3.30 -0.13 -0.10; Si 0.13 -3.30 -0.10"}, "the highest saddle, in r²SCAN": {"on a hop in which": "an atom of Si moves 2.31 Å", "that atom's nearest atoms' distances, Å": {"Mo": [2.36, 2.39, 3.03], "Si": [2.53, 2.71], "Ga": [2.64]}, "guest's nearest atoms' distances, Å": {"Si": [2.57, 2.6, 2.61, 2.64, 2.65, 3.1, 3.22, 3.22], "Mo": [2.65, 2.66, 2.68, 2.68, 2.72]}, "guest's Bader charge, e": 0.11, "guest's Bader volume, Å³": 12.5, "guest's moment, μB": 0.0, "relaxation volume, Å³": 1.9, "atoms around the guest (x y z from it, Å)": "Si 1.59 1.55 1.31; Si -1.60 -1.60 1.28; Si 0.04 -0.05 -2.61; Si -2.37 0.93 0.70; Mo 0.08 -0.08 2.65; Si 1.64 -1.64 1.29; Mo -1.55 1.62 -1.43; Mo 1.68 1.58 -1.36; Mo -1.54 -1.70 -1.38; Mo 1.68 -1.67 -1.35; Si 0.01 3.10 -0.02; Si 3.22 -0.04 -0.04; Si 0.04 -3.22 -0.04"}, "path": {"about": "Energies here are r²SCAN's with the quicker settings, over form A, which is the lowest with the final ones. These hops can be repeated without end, and each round advances the guest by 1.6 Å along [1 0 0] on average.", "forms": {"A": {"energy, eV": 0.0, "form": "The guest is on a site of Si, 0.22 Å from its centre. Empty site: Si (2.4 Å from the guest)."}, "B": {"energy, eV": 0.2, "form": "The guest is on a site of Si, 0.07 Å from its centre. Empty site: Si (3.1 Å from the guest)."}}, "hops": [{"from": "A", "to": "B", "in which": "an atom of Si moves 2.31 Å", "top, eV": 0.62}, {"from": "B", "to": "A", "in which": "an atom of Si moves 2.31 Å", "top, eV": 0.62}, {"from": "A", "to": "A", "in which": "the guest moves 2.18 Å", "top, eV": 0.36}]}, "notes_on_the_results": {"doubts": ["In r²SCAN the guest and a vacancy on the Si sites still repel by 0.27 eV when 4.53 Å apart. If that comes from the cell's size, that site's solution, binding and activation energies are off by up to as much."]}, "run_times": ["r²SCAN relaxation of the perfect supercell, in our DFT code (192 atoms): 129 s on 16 vCPUs (AMD EPYC).", "r²SCAN single points at the full cutoff, on the fine mesh with a search for lower electronic states, and on the coarse mesh, in our DFT code, 9 runs (191 to 192 atoms): 624 to 1,681 s each on 32 vCPUs (AMD EPYC, Intel Xeon).", "single points in PBEsol, RPBE, optB86b-vdW, in our DFT code, 4 runs (191 to 192 atoms): 216 to 1,585 s each on 8 vCPUs (AMD EPYC, Intel Xeon).", "relaxations of a reference crystal or molecule in each functional, in our DFT code, 8 runs (1 to 8 atoms): 5 to 183 s each on 8 vCPUs (AMD EPYC).", "a search for forms and paths with the learned potential PET-OMat-S 1.0, which only proposes structures (191 atoms): 621 s on 8 vCPUs (Intel Xeon).", "a stretch of the search for the lowest path, which is many r²SCAN relaxations and elastic bands, in our DFT code, 2 runs (191 atoms): 1,560 to 3,591 s each on 16 vCPUs (Intel Xeon).", "a search for single sites' forms with the learned potential PET-OMat-S 1.0, which only proposes structures, 2 runs (191 to 192 atoms): 98 to 585 s each on 4 vCPUs (AMD EPYC).", "r²SCAN relaxations of one site, in our DFT code, 2 runs (191 to 192 atoms): 144 to 810 s each on 8 vCPUs (AMD EPYC, Intel Xeon)."]}